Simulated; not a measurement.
{"formula": "Fe5Co3", "space_group": "Immm", "property": "orbital make-up of the electronic states", "method": {"name": "r²SCAN, with Löwdin's projections of the states", "program": "our DFT code", "known_error": "In our tests on 61 crystals, our DFT code and VASP agreed within 0.05 eV on a centre and 1 point on a share nine times in ten, but another choice of orbitals often changes a share by 10 to 60% of itself, and typically moves a centre by 0.1 eV, or by 0.3 for an early metal's d and 0.7 for a metal's p."}, "notes": ["Our DFT code projects the states on free atoms' orbitals, made orthogonal by Löwdin's method, and our own script averages over energy, so counts and shares are approximate.", "A shell's centre is the mean energy of the middle 80% of its filled states, over all its element's atoms, and its marks are the means around their 10% and 90% points. Its count includes its share of the bonds, so a formally empty shell has one too.", "Energies are from the Fermi level, and states are counted down to −12 eV. A shell may have gaps between its marks, so its centre is a mean and needn't be a level. Weight in a distant band can pull a mark far out, and the centre too.", "Densities of states are of both spins, and are converged to about 5%, except beside narrow peaks and in dips. Those at the Fermi level are averaged over about 0.1 eV, so beside a steep edge they take in its tail.", "The rest of the states lies in shells that aren't named, such as most elements' outer s, or in no orbital, as between the atoms. Most metals' empty p shells aren't projected on, so their neighbours' counts and shares take in part of that weight.", "The remaining notes are on the crystal's structure and ground state.", "r²SCAN puts the magnetic metals Cr, Fe and Co too low in energy beside many of their compounds, so one that has been made can seem unstable, most of all where that element is among its competing phases.", "r²SCAN can give a metal moments that are too large, or that the real one lacks, and can choose the wrong order."], "structure": {"cell": {"a": 2.834, "b": 4.012, "c": 16.151}, "sites": [["Fe", "2a", 0, 0, 0], ["Fe", "4i", 0, 0, 0.2478], ["Fe", "4j", 0.5, 0, 0.3759], ["Co", "2c", 0.5, 0.5, 0], ["Co", "4j", 0.5, 0, 0.1241]], "relaxed_in": "r²SCAN", "starting_structure": "a calculated one from the Alexandria database"}, "values": {"filled_shells": {"Fe 3d": {"electrons_per_atom": 6.7, "centre_eV": -3.07, "lower_mark_eV": -5.2, "upper_mark_eV": -1.3}, "Co 3d": {"electrons_per_atom": 7.8, "centre_eV": -2.86, "lower_mark_eV": -5.0, "upper_mark_eV": -1.4}}, "states_at_the_fermi_level_per_eV_per_atom": 0.32, "mean_states_per_eV_per_atom_in_ranges_from_the_fermi_level": {"−1.5 to 0 eV": 0.68, "−0.3 to 0 eV": 0.25, "0 to 0.3 eV": 0.4, "0 to 1.5 eV": 0.86}, "shares_at_the_fermi_level_percent": {"Fe 3d": 59, "Co 3d": 14, "the rest": 26}, "states_at_the_fermi_level_per_eV_per_atom_of_its_element": {"Fe 3d": 0.3, "Co 3d": 0.12}}, "ground_state": {"method": "r²SCAN", "program": "our DFT code", "energy_above_hull_meV_per_atom": 1, "magnetic_order": "ferromagnetic"}, "notes_on_the_results": {"notes": ["Within 1.5 eV of the Fermi level the density of states, per eV and atom and averaged over about 0.1 eV, is highest (1.91) at the lower end of that range. Within 1.5 eV of the Fermi level it is lowest (0.24) at −0.25 eV."]}, "run_times": {"this_property": ["Our DFT code, r²SCAN single point with density of states (8 atoms, 13×13×13 k-mesh, 23×23×23 k-mesh for the density of states, spin-polarised): 5.5 min on 16 vCPUs (Intel Xeon)."]}}